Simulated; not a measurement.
{"formula": "SrLa3Al8", "space_group": "P3m1", "property": "electric field gradients and quadrupole couplings", "method": {"name": "r²SCAN", "program": "dft", "known_error": "In our tests on 74 crystals, 83 quadrupole couplings of various elements lay typically 10% from the measured ones, and within 25% four times in five, though small ones can be far off."}, "notes": ["The gradients are for atoms at rest. Vzz is the tensor's principal value of largest size. A coupling is the size of eQVzz/h, for the isotope's tabulated quadrupole moment Q (Stone, IAEA, INDC(NDS)-0833, 2021). A site's number counts its element's sites in the structure's order."], "caution": "Some of these results are doubtful; see the notes after them.", "values": {"sites": {"Sr": {"Vzz_1e21_V_per_m2": 0.93, "asymmetry": 0.0, "isotope": "87Sr", "quadrupole_coupling_size_MHz": 6.83, "highest_NQR_line_MHz": 1.14}, "La1": {"Vzz_1e21_V_per_m2": 3.83, "asymmetry": 0.0, "isotope": "139La", "quadrupole_coupling_size_MHz": 19.1, "highest_NQR_line_MHz": 4.08}, "La2": {"Vzz_1e21_V_per_m2": 4.79, "asymmetry": 0.0, "isotope": "139La", "quadrupole_coupling_size_MHz": 23.9, "highest_NQR_line_MHz": 5.11}, "La3": {"Vzz_1e21_V_per_m2": 2.95, "asymmetry": 0.0, "isotope": "139La", "quadrupole_coupling_size_MHz": 14.7, "highest_NQR_line_MHz": 3.15}, "Al1": {"Vzz_1e21_V_per_m2": 1.82, "asymmetry": 0.0, "Vzz_axis": "along c", "isotope": "27Al", "quadrupole_coupling_size_MHz": 6.44, "highest_NQR_line_MHz": 1.93}, "Al2": {"Vzz_1e21_V_per_m2": 1.85, "asymmetry": 0.0, "Vzz_axis": "along c", "isotope": "27Al", "quadrupole_coupling_size_MHz": 6.56, "highest_NQR_line_MHz": 1.97}, "Al3": {"Vzz_1e21_V_per_m2": 1.16, "asymmetry": 0.12, "Vzz_axis": "at right angles to c", "isotope": "27Al", "quadrupole_coupling_size_MHz": 4.12, "highest_NQR_line_MHz": 1.23}, "Al4": {"Vzz_1e21_V_per_m2": 1.3, "asymmetry": 0.64, "Vzz_axis": "at 30° to its shortest bond (to Al)", "isotope": "27Al", "quadrupole_coupling_size_MHz": 4.6, "highest_NQR_line_MHz": 1.29}}}, "structure": {"cell": {"a": 5.781, "c": 9.423}, "sites": [["Sr", "1a", 0, 0, 0], ["La", "1a", 0, 0, 0.3642], ["La", "1b", "1/3", "2/3", 0.5055], ["La", "1b", "1/3", "2/3", 0.8642], ["Al", "1c", "2/3", "1/3", 0.4308], ["Al", "1c", "2/3", "1/3", 0.9332], ["Al", "3d", 0.4957, 0.5043, 0.1859], ["Al", "3d", 0.8365, 0.1635, 0.6798]], "relaxed_in": "r²SCAN", "starting_structure": "a calculated one from the Alexandria database"}, "ground_state": {"method": "r²SCAN", "program": "dft", "energy_above_hull_meV_per_atom": 33, "magnetic_order": "none"}, "notes_on_the_results": {"notes": ["By Löwdin's projections, Al1's p orbital along the axis of Vzz holds 0.62 electrons, and the two across it 0.76 each on average; Al2's p orbital along the axis of Vzz holds 0.60 electrons, and the two across it 0.76 each on average; Al4's p orbital along the axis of Vzz holds 0.65 electrons, and the two across it 0.76 each on average. These counts move charge from anions to cations, so they compare only between sites with like neighbours, and to about 0.03 electron. In our tests an imbalance of under 0.2 electron followed the gradient poorly.", "At Sr, La1, La2 and La3, a coarser mesh of k-points may change the gradient by up to a quarter, or by 0.04 × 10²¹ V/m² where it is small.", "The remaining notes are on the crystal's structure and ground state.", "Another structure of this formula, one from Alexandria in space group R3m, lies 26 meV per atom below the crystal."]}, "run_times": {"this_property": ["r²SCAN single point with electric field gradients, 2 runs (12 atoms): 12 s (450 k-points) and 13 s (847 k-points) on 16 vCPUs (Intel Xeon).", "r²SCAN single point (12 atoms, 450 k-points): 12 s on 16 vCPUs (Intel Xeon).", "Together these used 9.9 vCPU-minutes."]}}